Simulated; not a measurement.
{"formula": "Co8Rh2Pt", "space_group": "C2/m", "property": "magnetic ground state among collinear orders", "method": {"name": "r²SCAN", "program": "dft", "known_error": "On metals of V to Ni other than oxides and halides in our tests, it told rightly whether a magnet has a net moment or is an antiferromagnet in 82 of 96, made strong magnets' net moments 14% too large on average, and gave moments to 13 of 22 that have no magnetic order. Its competing phases and elements may have used any of our builds. Put on one zero, their energies agreed within 0.13 meV per atom in nine of ten, but about one magnetic run in fifty ended in another state."}, "notes": ["The moments are spins alone, and a site's is that within a sphere whose radius is about 0.4 of its atom's shortest bond.", "A label such as Co1 counts that element's sites, in the structure's order.", "The values with spin–orbit coupling rest on a further run, with no atom moved and the spins started along c. All the others leave it out.", "Moments that are too large can reverse the polarisation's sign, as they do in iron.", "r²SCAN puts the magnetic metals Cr, Fe and Co too low in energy beside many of their compounds, so one that has been made can seem unstable, most of all where that element is among its competing phases.", "In our tests r²SCAN made most magnetic metals' net moments too large, a few by over half. A weak moment can be several times too large, and even a large one may not be real.", "The magnetic orders were compared without spin–orbit coupling, which is strong on Rh, and can change which is lowest."], "caution": "Some of these results are doubtful; see the notes after them.", "values": {"magnetic_order": "ferromagnetic", "kind_of_order_is_decided_in_this_method": true, "net_moment_μB_per_formula_unit": 17.78, "magnetisation_T": 1.57, "site_moments_μB": {"Co1": 2.07, "Co2": 2.09, "Co3": 2.09, "Co4": 2.06, "Rh": 0.87, "Pt": 0.4}, "spin_polarisation_at_fermi_level_percent": -67, "with_spin_orbit": {"sizes_of_spin_moments_μB": {"Co": 2.08, "Rh": 0.87, "Pt": 0.4}, "net_spin_moment_μB_per_formula_unit": 17.76}, "without_it_on_the_same_k_points": {"sizes_of_spin_moments_μB": {"Co": 2.08, "Rh": 0.88, "Pt": 0.4}, "net_spin_moment_μB_per_formula_unit": 17.8}, "list_of_orders": [{"order": "parallel spins", "energy_meV_per_magnetic_atom": 0}, {"order": "spins opposed in none of the Co1–Co1 pairs at 2.46 Å, all of the Co2–Co3 pairs at 2.54 Å, 1/3 of the Co2–Rh pairs at 2.54 Å and none of the Co3–Rh pairs at 2.61 Å (0.2 μB on Rh)", "energy_meV_per_magnetic_atom": 111}, {"order": "spins opposed in none of the Co1–Co1 pairs at 2.46 Å, none of the Co2–Co3 pairs at 2.54 Å, none of the Co2–Rh pairs at 2.54 Å and all of the Co3–Rh pairs at 2.61 Å (0.5 μB on Rh)", "energy_meV_per_magnetic_atom": 117}, {"order": "spins opposed in all of the Co1–Co1 pairs at 2.46 Å, none of the Co2–Co3 pairs at 2.54 Å, none of the Co2–Rh pairs at 2.54 Å and none of the Co3–Rh pairs at 2.61 Å", "energy_meV_per_magnetic_atom": 145}]}, "structure": {"cell": {"a": 13.078, "b": 3.637, "c": 5.792, "beta": 106.04}, "sites": [["Co", "4i", 0.0875, 0, 0.4586], ["Co", "4i", 0.1818, 0, 0.9093], ["Co", "4i", 0.3614, 0, 0.8203], ["Co", "4i", 0.4566, 0, 0.282], ["Rh", "4i", 0.2749, 0, 0.3568], ["Pt", "2a", 0, 0, 0]], "relaxed_in": "r²SCAN", "starting_structure": "a calculated one from the Alexandria database"}, "ground_state": {"method": "r²SCAN", "program": "dft", "energy_above_hull_meV_per_atom": 41}, "notes_on_the_results": {"notes": ["By their coarse meshes of k-points, the list's energies can be several meV off.", "The polarisation is averaged over about 0.1 eV, and is negative since it favours the minority spin.", "This is the lowest state found from 47 collinear starts. The list's distances and energies, per Co, are from rougher runs with fewer k-points, on the structure relaxed from parallel spins. With the two compared states relaxed and with the full k-points, the best other state lies 103 meV per Co higher. The list leaves out further states, from +140 up."]}}